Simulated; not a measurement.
{"formula": "Ba2YSbO6", "space_group": "Fm-3m", "property": "relaxed structure and formation energy", "method": {"name": "r²SCAN", "program": "dft", "known_error": "On oxides and halides in our tests, it missed measured formation enthalpies by 0.07 eV per atom and volumes by 1% on average. Its competing phases and elements may have used any of our builds. Put on one zero, their energies agreed within 0.13 meV per atom in nine of ten, but about one magnetic run in fifty ended in another state."}, "notes": ["A learned potential took the relaxation's first steps, and DFT finished it. No distortion of lower symmetry was looked for, except any that an order of spins or orbitals brings, so the crystal may be unstable against one.", "The values with spin–orbit coupling rest on a further run, with no atom moved. All the others leave it out.", "The hull is built from a list of measured and predicted phases of these elements, in the same method. Most of those were relaxed by a learned potential and then loosely by DFT, which in a few left the potential's cell as it was.", "In our tests the cohesive energies of 22 transition metals missed by 0.4 eV per atom on average, and a compound carries its elements' errors in proportion.", "The formation energy is relative to bcc Ba, hcp Y (ferromagnetic in r²SCAN, unlike the real metal; the moments lower that metal by about 40 meV per Y atom), rhombohedral Sb and O₂ molecules.", "The relaxed crystal is itself among the listed phases, one from the Materials Project.", "The gap in r²SCAN is typically 20 to 30% too narrow, by our tests."], "structure": {"cell": {"a": 8.434}, "sites": [["Ba", "8c", 0.25, 0.25, 0.25], ["Y", "4a", 0, 0, 0], ["Sb", "4b", 0.5, 0.5, 0.5], ["O", "24e", 0.2639, 0, 0]], "relaxed_in": "r²SCAN", "before_relaxation": {"source": "a calculated one from the Materials Project", "space_group": "Pn-3", "origin_choice": 2, "cell": {"a": 8.525}, "sites": [["Ba", "2a", 0.25, 0.25, 0.25], ["Ba", "6d", 0.25, 0.75, 0.75], ["Y", "4b", 0, 0, 0], ["Sb", "4c", 0.5, 0.5, 0.5], ["O", "24h", 0.0073, 0.5075, 0.7635]]}}, "values": {"formation_energy_eV_per_atom": -2.953, "energy_above_hull_meV_per_atom": 0, "cohesive_energy_eV_per_atom": 5.73, "band_gap_eV": 4.76, "gap_is_direct": true, "least_direct_gap_eV": 4.76, "density_g_per_cm3": 6.44, "volume_Å3_per_atom": 15.0, "magnetic_order": "none", "formation_energy_with_spin_orbit_eV_per_atom": -2.949, "band_gap_with_spin_orbit_eV": 4.76, "least_direct_gap_with_spin_orbit_eV": 4.76, "dimensions_of_bonding": 3, "is_polar": false, "nearest_neighbours_Å": {"Sb–O": 1.99, "Y–O": 2.23, "Ba–O": 2.98}, "neighbours": {"Ba": "12 O at 2.98 Å [BaO₁₂ cuboctahedron]", "Y": "6 O at 2.23 Å [YO₆ octahedron]", "Sb": "6 O at 1.99 Å [SbO₆ octahedron]", "O": "1 Sb at 1.99 Å, 1 Y at 2.23 Å and 4 Ba at 2.98 Å"}, "shortest_distances_of_other_pairs_Å": {"Ba–Y": 3.65, "Ba–Sb": 3.65}, "lowest_mixture_of_other_formulas": [{"formula": "Ba4Sb2O9", "space_group": "P6_3/m", "share_of_atoms": 0.375, "formation_energy_eV_per_atom": -2.485, "structure_is_by_analogy": true}, {"formula": "Ba4YSbO8", "space_group": "Cmmm", "share_of_atoms": 0.35, "formation_energy_eV_per_atom": -2.909, "structure_is_by_analogy": true}, {"formula": "Y3SbO7", "space_group": "Cmcm", "share_of_atoms": 0.275, "formation_energy_eV_per_atom": -3.247, "structure_is_from": "the Materials Project"}], "energy_above_that_mixture_meV_per_atom": -110}, "notes_on_the_results": {"notes": ["The crystal's relaxation began in space group Pn-3 with 40 atoms in the primitive cell, and ended within 0.03 Å of the higher symmetry of space group Fm-3m.", "Through its 12 O, Ba shares faces with 6 Ba, 4 Y and 4 Sb, and corners with 12 Ba. Through its 6 O, Y shares faces with 8 Ba, and corners with 6 Sb. Through its 6 O, Sb shares faces with 8 Ba, and corners with 6 Y.", "Another structure of this formula, one from the Materials Project in space group Pn-3, lies 1 meV per atom above the crystal, which counts as a tie, and has nearly the same volume.", "No moments survive from a start with parallel spins.", "The band gap is direct, at Γ."]}, "run_times": {"relaxation_and_ground_state": ["The learned potential PET-MAD, first guess at the structure, which DFT may not use (40 atoms): 12 s on 4 vCPUs (Intel Xeon).", "r²SCAN single point, 2 runs (40 atoms): 5 s (5×5×5 k-mesh) and 7 s (3×3×3 k-mesh, spin-polarised) on 16 vCPUs (AMD EPYC).", "r²SCAN single point, 3 runs (10 atoms): from 4 s (4×4×4 k-mesh) to 6 s (4×4×4 k-mesh, spin-polarised) on 4 vCPUs (AMD EPYC), summing to 15 s.", "r²SCAN relaxation (40 atoms, 3×3×3 k-mesh, 6 steps): 12 s on 16 vCPUs (AMD EPYC).", "r²SCAN relaxation (10 atoms, 4×4×4 k-mesh, 2 steps): 5 s on 4 vCPUs (AMD EPYC).", "r²SCAN single point with band energies, 2 runs (10 atoms, 4×4×4 k-mesh): 4 s (bands at 2 k-points) and 6 s (bands at 32 k-points) on 4 vCPUs (AMD EPYC).", "r²SCAN+SOC single point with band energies (10 atoms, 4×4×4 k-mesh, bands at 7 k-points): 8 s on 4 vCPUs (AMD EPYC).", "Together these used 9.7 vCPU-minutes."]}}